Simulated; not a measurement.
{"formula": "BaCrN3", "space_group": "Cmcm", "property": "magnetocrystalline anisotropy and orbital moments", "method": {"name": "r²SCAN with spin–orbit coupling, in the projected form, by second variation, summed by tetrahedra", "program": "dft", "known_error": "On 20 ferromagnetic metals in our tests, given their measured structures and orders, it had the measured easy direction for 16 and the anisotropy constant within a factor of two for 10, but another order can reverse its sign. r²SCAN has no unique form for spins that can tilt. On 60 random magnets with small cells, in the DFT code but with smearing, older PAW data and coarser k-meshes, the spin–orbit part in its multicollinear form, which we trust less, differed from the projected form's by a median of 21%, and had the other sign for 6. In the projected form, second variation came within 10% of self-consistent runs for 56 of the 58 of those that had both."}, "notes": ["The anisotropy is for 0 K, and includes the dipolar energy. We haven't tested the orbital moments against measurements.", "An element's sites are numbered as they come in the structure.", "The remaining notes are on the crystal's structure and ground state.", "r²SCAN can give a metal moments that are too large, or that the real one lacks, and can choose the wrong order."], "caution": "The crystal's structure or ground state is in some doubt; see the notes after the results.", "values": {"anisotropy_constant_MJ_per_m3": 0.045, "anisotropy_energy_meV_per_magnetic_atom": 0.022, "easy_axis": "b", "hard_axis": "c", "direction_is_clear_of_the_k_point_error": true, "spin_magnetisation_T": 0.15, "orbital_moments_μB": {"spins along b": {"Cr": -0.008}, "spins along a": {"Cr": -0.013}}}, "structure": {"cell": {"a": 4.208, "b": 12.636, "c": 5.726}, "sites": [["Ba", "4c", 0, 0.3657, 0.25], ["Cr", "4c", 0, 0.0842, 0.25], ["N", "4a", 0, 0, 0], ["N", "8g", 0.1533, 0.671, 0.25]], "relaxed_in": "r²SCAN", "starting_structure": "a calculated one from the Open Quantum Materials Database"}, "ground_state": {"method": "r²SCAN", "program": "dft", "energy_above_hull_meV_per_atom": 61, "magnetic_order": "ferromagnetic", "kind_of_order_is_decided_in_this_method": false}, "notes_on_the_results": {"notes": ["Spin–orbit coupling is added to the collinear state by second variation. In r²SCAN the spin moments within atomic spheres are Cr 1.17, N1 −0.18, N2 −0.10 μB.", "The easiest direction is b. Spins along a cost 0.0215 meV per magnetic atom more, and along c, the hardest, 0.1304. The barrier between the first two is K = 0.045 MJ/m³, to within about 0.001 from the k-points and how they are summed.", "In meV per magnetic atom, the energy along a less that along b is made of +0.0216 from spin–orbit coupling in second variation with smearing, +0.0004 from removing the smearing and −0.0005 from the dipolar fields between the atoms (without a sample's shape). Half the change in each element's spin–orbit energy is Ba +0.0021, Cr +0.0173, N +0.0018. That splits what two elements cause together equally between them, and would add up to the first part if second order were exact.", "Orbital moments are means over a site's atoms, projected on orthogonalised (Löwdin) atomic orbitals, in second variation, and positive where parallel to the atom's spin.", "The anisotropy field 2|K|/M would be 0.74 T and the hardness 1.55, but no field, magnetic hardness or energy product is given as a value where μ₀M is under 0.2 T.", "The dipolar part is summed over the spin density of the run without spin–orbit coupling. It leaves out each atom's field on itself, taking an atom to be all the points that lie nearest to it. With touching spheres as the atoms, it would be +0.0009 meV per magnetic atom, in place of −0.0005.", "In its projected form, r²SCAN sees the spin density only along the direction that is being tested, so a tilt of the spins away from that direction has no exchange field.", "The finest k-mesh has 2,520 points. The directions' energies are summed on it by tetrahedra, which have no smearing but converge more slowly with the k-mesh. The density, the spin and orbital moments and the elements' shares have a Gaussian smearing of 0.1 eV. The PAW data and the cutoff, of 561 eV, are the defaults of the DFT code.", "The remaining notes are on the crystal's structure and ground state.", "Another structure of this formula, one from Alexandria in space group P2_1/m, lies 11 meV per atom below the crystal.", "The magnetic order is undecided, since the lowest states are too close to rank with confidence.", "The ground state's bands, in r²SCAN, touch or overlap only slightly, and that functional can close a real gap."]}, "run_times": {"this_property": ["r²SCAN single point (10 atoms, 315 k-points, spin-polarised): 23 s on 4 vCPUs (Intel Xeon).", "NumPy and SciPy, dipolar sum over the spin density: 6 s on 4 vCPUs (Intel Xeon).", "r²SCAN single point with force-theorem magnetic anisotropy, continued from the converged state (10 atoms, 315 k-points, 2,520-point k-mesh for the non-self-consistent bands, spin-polarised): 3.3 min on 4 vCPUs (Intel Xeon).", "Together these used 15 vCPU-minutes."]}}